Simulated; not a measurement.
{"formula": "Co2NiAl3", "space_group": "P4/mmm", "property": "magnetic moments under pressure", "method": {"name": "r²SCAN, from cells of slightly less and more volume with the shape and atoms relaxed, at 0 K", "program": "dft", "known_error": "In our tests of r²SCAN on three strongly magnetic metals, the net moment's fall with pressure was within 12% of the measured one in two of them, but three times too small in YFe₂, and in 29 crystals whose d ln m/d ln V was 1 or more, another meta-GGA found no magnetic order in half, and typically differed by a factor of two in the rest."}, "notes": ["The remaining notes are on the crystal's structure and ground state.", "r²SCAN puts the magnetic metals Cr, Fe and Co too low in energy beside many of their compounds, so one that has been made can seem unstable, most of all where that element is among its competing phases.", "r²SCAN can give a metal moments that are too large, or that the real one lacks, and can choose the wrong order."], "caution": "The crystal's structure or ground state is in some doubt; see the notes after the results.", "values": {"log_moment_slope_with_log_volume": 2.49, "hydrostatic_bulk_modulus_GPa": 176}, "structure": {"cell": {"a": 2.853, "c": 8.516}, "sites": [["Co", "2g", 0, 0, 0.3322], ["Ni", "1a", 0, 0, 0], ["Al", "1d", 0.5, 0.5, 0.5], ["Al", "2h", 0.5, 0.5, 0.1695]], "relaxed_in": "r²SCAN", "starting_structure": "a calculated one from the Alexandria database"}, "ground_state": {"method": "r²SCAN", "program": "dft", "energy_above_hull_meV_per_atom": 5, "magnetic_order": "antiferromagnetic"}, "notes_on_the_results": {"notes": ["With 2% less and more volume (steps of 0.02 in ln V), and the shape and atoms relaxed, in the same magnetic order, the pressure changes by +3.67 and −3.36 GPa, which is a bulk modulus of 176 GPa. Each 1% of volume changes a by 0.33% and c by 0.34%.", "The integral of the spin density's size, which is 0.33 μB per atom, changes by −4.95% when squeezed and by +4.99% when stretched, so d ln m/d ln V is 2.49.", "The remaining notes are on the crystal's structure and ground state.", "In its magnetic order, a distortion strains the crystal by up to 1.3%, which is averaged out in the structure that is given."]}, "run_times": {"this_property": ["r²SCAN relaxation in a fixed cell, 6 runs (12 atoms, 672 k-points, spin-polarised): from 15 s (1 step) to 24 s (3 steps) on 16 vCPUs (AMD EPYC), summing to 2.0 min."]}}